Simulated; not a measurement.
{"formula": "Rb3Sr2PaTe6", "space_group": "C2/m", "property": "Bader charges", "method": {"name": "r²SCAN+rVV10, with Bader's analysis of the density", "program": "our DFT code", "known_error": "In our tests on over 100 crystals, our DFT code's and VASP's mean charges of an element differed by 0.01 e in the median, and by about 0.3 e at most, in perchlorates, where our DFT code's match a calculation with all the electrons."}, "notes": ["A Bader charge is not an oxidation state: in a salt it's usually smaller, and in an alloy it also counts how the atoms share the space.", "Our own script averages the atoms' charges, and gives any maximum of the density on a bond between two like atoms of a non-metal or metalloid to those atoms.", "The values leave out spin–orbit coupling.", "The remaining notes are on the crystal's structure and ground state.", "Few compounds of Pa have been made, so a missing competing phase is likelier than usual.", "The gap in r²SCAN+rVV10 is typically 20 to 30% too narrow, by our tests.", "With spin–orbit coupling a gap in r²SCAN+rVV10 is usually too narrow, so it needn't be nearer the real one than the gap without."], "values": {"mean_charges_e": {"Rb": 0.78, "Sr": 1.48, "Pa": 1.98, "Te": -1.21}, "mean_basin_volumes_Å3": {"Rb": 30.4, "Sr": 20.8, "Pa": 22.4, "Te": 53.9}}, "structure": {"cell": {"a": 8.136, "b": 14.066, "c": 8.801, "beta": 107.92}, "sites": [["Rb", "2a", 0, 0, 0], ["Rb", "4g", 0, 0.3247, 0], ["Sr", "4h", 0, 0.1655, 0.5], ["Pa", "2d", 0, 0.5, 0.5], ["Te", "4i", 0.2661, 0, 0.7102], ["Te", "8j", 0.222, 0.3467, 0.7069]], "relaxed_in": "r²SCAN+rVV10", "starting_structure": "a calculated one from the Alexandria database"}, "ground_state": {"method": "r²SCAN+rVV10", "program": "our DFT code", "energy_above_hull_meV_per_atom": 0, "magnetic_order": "none"}, "run_times": {"this_property": ["Our DFT code, r²SCAN+rVV10 single point with Bader charges (12 atoms, 100 k-points): 21 s on 16 vCPUs (AMD EPYC)."]}}